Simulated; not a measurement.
{"formula": "Mg3CdSe4", "space_group": "P-43m", "property": "band gap", "method": {"name": "HSE06, without phonons or spin–orbit coupling, but for the values that name the coupling", "program": "dft", "known_error": "In our tests on 150 semiconductors to which it gave 1 to 4 eV, HSE06 missed the measured gap by 0.3 eV on average, and was up to about 1 eV too narrow in ionic ones."}, "notes": ["The change that spin–orbit coupling makes to the gap is from HSE06 made self-consistent with it.", "In our tests on 16 gaps under 4 eV, HSE06 with the coupling was 0.2 eV narrower than measured on average, and it can be 1 eV narrower in an ionic crystal."], "structure": {"cell": {"a": 5.97}, "sites": [["Mg", "3c", 0, 0.5, 0.5], ["Cd", "1a", 0, 0, 0], ["Se", "4e", 0.2557, 0.2557, 0.2557]], "relaxed_in": "r²SCAN+rVV10", "starting_structure": "a calculated one, made by putting other elements into a structure from the Materials Project or the Crystallography Open Database and relaxing it with the learned potential PET-OMat"}, "values": {"band_gap_eV": 3.03, "gap_type": "direct", "valence_top_at": "Γ", "conduction_bottom_at": "Γ", "least_direct_gap_eV": 3.03, "band_gap_with_spin_orbit_eV": 2.9, "least_direct_gap_with_spin_orbit_eV": 2.9}, "ground_state": {"method": "r²SCAN+rVV10", "program": "dft", "energy_above_hull_meV_per_atom": 19, "band_gap_eV": 2.6, "magnetic_order": "none"}, "run_times": {"this_property": ["HSE06 single point (8 atoms, 54 k-points): 9 s on 16 vCPUs (AMD EPYC).", "r²SCAN+SOC single point with band energies (8 atoms, 32 k-points, with a search for the band edges): 39 s on 16 vCPUs (AMD EPYC).", "HSE06+SOC single point (8 atoms, 54 k-points): 61 s on 16 vCPUs (AMD EPYC).", "r²SCAN single point, 2 runs (8 atoms): 3 s (54 k-points) and 4 s (256 k-points) on 4 vCPUs (AMD EPYC).", "r²SCAN single point with band energies, 2 runs (8 atoms, 54 k-points): 3 s (bands at 2 k-points) and 7 s (bands at 19 k-points) on 4 vCPUs (AMD EPYC).", "Together these used 30 vCPU-minutes."]}}